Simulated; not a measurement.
{"material": "amorphous Ge₃₅As₃₀Se₃₅", "family": "selector and phase-change alloys", "design": {"base": "As", "second": "Se", "second_percent": 35, "third": "Ge", "third_percent": 35, "fourth": null, "fourth_percent": 0}, "nominal_atomic_percent": {"As": 30.0, "Ge": 35.0, "Se": 35.0}, "method": "A learned potential (a NEP) cooled 6 melts of about 100 atoms (starting temperature 1200 K) at 0.7 K/ps, under 0.3 GPa, and another, PET-MAD, annealed them. r²SCAN+rVV10 then relaxed each glass's atoms and volume at 0 K. The melts were cooled under a load, which was chosen to bring six trial glasses near their measured densities. So fast a quench leaves more disorder than a real glass has, and the composition may really crystallise or unmix. VASP then calculated the cells in r²SCAN+rVV10 at one k-point, without spin. A cell counts as relaxed if no force is over 0.15 eV/Å. A learned potential proposes how the ions follow a strain or a field, and directions in which it slides are pinned. That can leave one cell's modulus a fifth too high. The moduli are Voigt's averages, an upper bound. Neighbours are counted within 0.4 Å of the sum of their covalent radii but not across four-membered rings, and their means are over the atoms. The mean bond length averages each kind of bond's median. The formation energy is from the elements' crystals and molecules, whose runs had their own cutoff and k-meshes, with no correction. The electrons' responses are plain r²SCAN's. The spectrum is of independent electrons on a finer mesh, with the empty bands raised by HSE06's shift. Tauc's line is fitted where α is 100,000 to 400,000 per cm. The index is at 1550 nm, from that spectrum alone. The index leaves out the defects' absorption, below the Tauc gap or under 0.25 eV in r²SCAN. A nearly gapless cell's index can be a fifth from the others'.", "check_against_measurements": {"summary": "Against measurements on chalcogenide films and glasses, this method's mean error, and its root-mean-square error in a change, were: density 3% low and 4% (32 cases, and 1 with no value); Young's modulus 14% low and 20% (32 cases); index 7% high and 11% (18 cases); dielectric constant κ 4% high and 24% (8 cases, and 2 with no value); Tauc gap 22% low and 29% (27 cases). Over amorphous materials of all sorts, they were 1% high and 2% for 50 bond lengths, and 1% high and 13% for 53 coordination numbers. Between like materials the Tauc gap did no better than predicting no change. There were too few cases to judge dielectric constant κ. No formation energy or thermal conductivity was compared.", "properties": {"density": {"bar": "met", "least_change_taken_as_resolved": "10%"}, "Young's modulus": {"bar": "missed, with an error in a change of 20%, against a bar of 13% and 44% for predicting no change", "least_change_taken_as_resolved": "22%"}, "refractive index": {"bar": "missed, with an error in a change of 11%, against a bar of 3.5% and 22% for predicting no change", "least_change_taken_as_resolved": "13%"}, "mean bond length": {"bar": "missed, with an error in a change of 2.7% among films, against a bar of 2% and 22% for predicting no change", "least_change_taken_as_resolved": "4%"}, "mean coordination number": {"bar": "missed, with an error in a change of 13% (15% among films), against a bar of 10% and 69% for predicting no change", "least_change_taken_as_resolved": "17%"}}, "failed": {"Tauc gap, between like materials": "an error in a change of 29%, against a bar of 9% and 24% for predicting no change"}}, "remarks": ["Tauc's line is fitted to the cells' mean r²SCAN spectrum of independent electrons, raised by that much, where α is 100,000 to 400,000 cm⁻¹."], "density_g_per_cm3": {"mean": 4.696, "standard_error": 0.018, "cells": 6}, "youngs_modulus_gpa": {"mean": 30.543, "standard_error": 1.115, "cells": 6}, "refractive_index": {"mean": 3.5, "standard_error": 0.069, "cells": 4}, "static_dielectric_constant": {"mean": 14.317, "standard_error": 0.616, "cells": 3}, "tauc_gap_ev": {"mean": 0.934, "standard_error": 0.077, "cells": 4}, "mean_coordination": {"mean": 2.993, "standard_error": 0.012, "cells": 6}, "mean_bond_length_angstrom": {"mean": 2.45, "standard_error": 0.002, "cells": 6}, "formation_energy_ev_per_atom": {"mean": -0.049, "standard_error": 0.002, "cells": 6}, "reuss_lower_bound_on_youngs_modulus_gpa": 28.183, "neighbours": {"As": {"As": {"number": 1.444, "median_distance_angstrom": 2.485}, "Ge": {"number": 1.383, "median_distance_angstrom": 2.48}, "Se": {"number": 0.228, "median_distance_angstrom": 2.418}}, "Ge": {"As": {"number": 1.186, "median_distance_angstrom": 2.48}, "Ge": {"number": 0.61, "median_distance_angstrom": 2.52}, "Se": {"number": 1.971, "median_distance_angstrom": 2.414}}, "Se": {"As": {"number": 0.195, "median_distance_angstrom": 2.418}, "Ge": {"number": 1.971, "median_distance_angstrom": 2.414}}}, "spectrum": {"note": "Near and below the gap it includes the defect states that so fast a quench leaves.", "photon_energy_ev": [0.4, 0.9, 1.4, 1.9, 2.4, 2.9, 3.4, 3.9], "epsilon_2": [0.0, 1.166, 2.627, 5.533, 7.77, 9.602, 10.866, 11.935]}, "notes_on_the_results": {"remarks": ["Cell 1 gave no response to a field. The electrons didn't reach self-consistency.", "HSE06's highest filled and lowest empty levels at Γ, which may be a defect's, lie 0.73, 0.99, 1.00, 0.98 eV apart in the cells. It puts the six levels on each side of the gap 0.37 eV further apart, on average, than r²SCAN does.", "The cells' own indices are 3.642, 3.409, 3.589, 3.352, and those cells' mean density is 4.692 g/cm³."]}, "run_times": ["melt and quench on a learned NEP in LAMMPS, and an anneal on PET-MAD-S 1.6, 6 runs (100 atoms): 912 to 1,420 s each on 4 vCPUs (AMD EPYC).", "r²SCAN+rVV10 relaxation in VASP, 6 runs (100 atoms): 367 to 1,261 s each on 16 vCPUs (AMD EPYC, Intel Xeon).", "r²SCAN response to a field in VASP, with no result: 5,042 s on 16 vCPUs (AMD EPYC).", "r²SCAN+rVV10 elastic constants in VASP, 6 runs (100 atoms): 660 to 935 s each on 16 vCPUs (AMD EPYC, Intel Xeon).", "HSE06 levels in VASP, 4 runs (100 atoms): 119 to 223 s each on 16 vCPUs (AMD EPYC, Intel Xeon).", "r²SCAN optical spectrum in VASP, 4 runs (100 atoms): 542 to 663 s each on 16 vCPUs (AMD EPYC, Intel Xeon).", "r²SCAN response to a field in VASP, 3 runs (100 atoms): 1,212 to 2,879 s each on 16 vCPUs (AMD EPYC, Intel Xeon).", "r²SCAN+rVV10 force constants in VASP, 3 runs (100 atoms): 396 to 554 s each on 16 vCPUs (AMD EPYC, Intel Xeon)."]}